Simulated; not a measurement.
{"material": "amorphous Fe₇₃B₁₅Ti₁₂", "nominal_atomic_percent": {"B": 15.0, "Fe": 73.0, "Ti": 12.0}, "how_its_cells_were_made": "The learned potential PET-OMat-S 1.0 cooled 4 melts of about 100 atoms (starting temperature 2600 to 2800 K) at 70 to 77 K/ps, with its pressure corrected to DFT's, to 45% of their starting temperature, and then to 300 K in a few ps. VASP, in r²SCAN at one k-point, with collinear spin from a ferromagnetic start, then relaxed each glass's atoms and volume at 0 K. So fast a quench leaves more disorder than a real glass has, and the composition may really crystallise or unmix.", "cell": "Number 3 of 4. One cell's values scatter about the glass's.", "atoms_in_the_cell": {"B": 14, "Fe": 71, "Ti": 12}, "structure": {"method": "A learned potential's quench, relaxed in r²SCAN by VASP.", "cubic_cell_side_angstrom": 10.357, "positions_angstrom": {"B": [[6.82, 9.37, 8.94], [4.59, 7.13, 9.6], [6.96, 1.11, 2.47], [9.86, 0.14, 1.32], [2.85, 4.18, 6.62], [5.0, 4.19, 1.47], [5.16, 2.63, 7.94], [2.78, 1.87, 0.89], [8.34, 9.68, 6.29], [5.77, 6.54, 4.73], [3.44, 3.02, 7.79], [4.23, 9.37, 6.86], [6.3, 3.58, 0.47], [10.0, 4.88, 10.31]], "Fe": [[6.26, 2.11, 4.21], [9.21, 6.93, 9.87], [6.87, 3.29, 8.83], [2.72, 8.08, 10.01], [7.7, 1.76, 0.54], [5.55, 5.38, 9.8], [5.04, 7.89, 1.1], [0.07, 10.23, 6.77], [1.2, 6.18, 10.35], [6.26, 5.72, 1.71], [6.76, 7.49, 9.76], [0.9, 1.71, 1.8], [4.64, 8.31, 5.04], [7.85, 7.5, 1.49], [4.48, 3.11, 5.87], [8.96, 1.55, 3.06], [9.5, 5.56, 2.02], [2.88, 7.81, 6.79], [8.78, 1.57, 5.63], [0.65, 9.81, 2.97], [7.92, 4.93, 0.17], [7.58, 5.63, 8.11], [6.31, 9.74, 6.96], [9.24, 3.29, 9.23], [9.46, 9.88, 4.61], [9.48, 3.26, 1.31], [0.19, 2.0, 7.65], [6.31, 9.9, 0.83], [1.44, 3.77, 0.44], [6.0, 1.04, 9.21], [4.24, 6.32, 3.17], [7.55, 5.85, 3.71], [5.11, 4.17, 3.67], [0.74, 1.55, 4.48], [3.93, 0.18, 0.2], [6.55, 1.88, 6.64], [7.47, 7.83, 5.48], [6.29, 7.99, 3.24], [2.8, 0.6, 2.54], [0.92, 7.39, 8.23], [5.05, 4.62, 7.63], [1.54, 3.83, 8.31], [8.92, 5.83, 5.96], [8.83, 3.75, 4.18], [1.61, 10.11, 0.59], [3.6, 5.76, 0.79], [1.55, 5.83, 6.39], [8.43, 8.26, 7.86], [5.12, 2.0, 1.72], [2.21, 7.2, 4.44], [10.19, 1.26, 9.96], [8.42, 9.51, 10.31], [2.57, 4.54, 4.47], [9.23, 7.71, 3.57], [10.03, 5.36, 8.15], [1.77, 5.87, 2.35], [4.72, 0.54, 5.45], [0.76, 3.64, 3.1], [0.19, 5.76, 4.2], [8.22, 9.71, 2.41], [4.77, 9.04, 8.92], [2.28, 1.85, 6.39], [7.23, 3.51, 2.38], [3.14, 3.61, 2.18], [8.5, 3.48, 7.0], [4.12, 0.95, 7.79], [0.07, 9.27, 9.23], [2.11, 1.71, 9.24], [7.04, 10.2, 4.6], [4.08, 5.81, 5.75], [3.45, 2.1, 4.1]], "Ti": [[4.18, 3.13, 9.93], [0.02, 7.94, 5.95], [2.93, 8.37, 2.28], [5.03, 10.18, 3.07], [2.39, 9.85, 5.1], [3.05, 5.73, 8.53], [5.61, 7.18, 7.34], [0.12, 8.08, 1.3], [6.63, 4.61, 5.77], [0.41, 3.74, 5.85], [8.34, 0.76, 8.23], [2.23, 9.85, 8.15]]}}, "density": {"method": "The volume that VASP's r²SCAN gave after the learned potential's quench.", "known_error": "Against 31 measured amorphous metals it was 3% high on average, and its root-mean-square error in a change was 9%.", "g_per_cm3": 7.01}}